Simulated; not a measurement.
{"formula": "TlSr2YBr8", "space_group": "P2/m", "property": "Bader charges", "method": {"name": "r²SCAN+rVV10, with Bader's analysis of the density", "program": "our DFT code", "known_error": "In our tests on over 100 crystals, our DFT code's and VASP's mean charges of an element differed by 0.01 e in the median, and by about 0.3 e at most, in perchlorates, where our DFT code's match a calculation with all the electrons."}, "notes": ["A Bader charge is not an oxidation state: in a salt it's usually smaller, and in an alloy it also counts how the atoms share the space.", "Our own script averages the atoms' charges, and gives any maximum of the density on a bond between two like atoms of a non-metal or metalloid to those atoms.", "The values leave out spin–orbit coupling.", "The remaining notes are on the crystal's structure and ground state.", "The gap of a halide in r²SCAN+rVV10 is typically 25 to 35% too narrow, by our tests."], "structure": {"cell": {"a": 6.729, "b": 9.267, "c": 7.033, "beta": 89.89}, "sites": [["Tl", "1a", 0, 0, 0], ["Sr", "2l", 0.5, 0.2494, 0.5], ["Y", "1b", 0, 0.5, 0], ["Br", "2m", 0.252, 0, 0.6231], ["Br", "2n", 0.2391, 0.5, 0.6641], ["Br", "4o", 0.2446, 0.2858, 0.1456]], "relaxed_in": "r²SCAN+rVV10", "starting_structure": "a calculated one from the Alexandria database"}, "values": {"mean_charges_e": {"Tl": 0.7, "Sr": 1.6, "Y": 2.11, "Br": -0.75}, "mean_basin_volumes_Å3": {"Tl": 32.1, "Sr": 20.1, "Y": 14.9, "Br": 42.6}}, "ground_state": {"method": "r²SCAN+rVV10", "program": "our DFT code", "energy_above_hull_meV_per_atom": 71, "magnetic_order": "none"}, "notes_on_the_results": {"notes": ["The basins leave out 2% of the cell, where the density is under 0.001 electrons per bohr³."]}, "run_times": {"this_property": ["Our DFT code, r²SCAN+rVV10 single point with Bader charges (12 atoms, 96 k-points): 17 s on 16 vCPUs (Intel Xeon)."]}}